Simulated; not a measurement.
{"formula": "CaMg11Al", "space_group": "C2/m", "property": "plasma frequency and Fermi velocity", "method": {"name": "r²SCAN", "program": "The DFT code and BoltzTraP2 26.3.1", "known_error": "In our tests on 28 metals, its plasma frequencies missed the measured ones by 13% in the median and were mostly too high, most of all in the magnets Fe and FeSn, at 1.7 and 2.6 times the measured."}, "notes": ["BoltzTraP2 interpolated the bands from 4365 irreducible k-points. The sums over the Fermi surface are at 300 K, without spin–orbit coupling. The plasma frequency is Drude's, unscreened. All electrons are taken to have one mean free path λ, which isn't calculated. Correlations that make electrons heavier are left out."], "values": {"plasma_frequency_eV": 4.62, "rms_fermi_velocity_1e5_m_per_s": 6.99, "resistivity_times_mean_free_path_1e-16_ohm_m2": 17.1, "lowest_plasma_frequency_eV": 4.35, "highest_plasma_frequency_eV": 5.08, "resistivity_times_mean_free_path_along_best_axis_1e-16_ohm_m2": 14.9, "resistivity_times_mean_free_path_along_worst_axis_1e-16_ohm_m2": 18.6}, "structure": {"cell": {"a": 5.819, "b": 14.532, "c": 7.763, "beta": 111.2}, "sites": [["Ca", "2a", 0, 0, 0], ["Mg", "2c", 0, 0, 0.5], ["Mg", "4e", 0.25, 0.25, 0], ["Mg", "8j", 0.1045, 0.394, 0.2181], ["Mg", "8j", 0.1779, 0.1744, 0.3564], ["Al", "2d", 0, 0.5, 0.5]], "relaxed_in": "r²SCAN", "starting_structure": "a calculated one from the Alexandria database"}, "ground_state": {"method": "r²SCAN", "program": "dft", "energy_above_hull_meV_per_atom": 29, "magnetic_order": "none"}, "notes_on_the_results": {"notes": ["The plasma frequency is 5.08 eV along a, 4.39 along b and 4.35 normal to the ab plane, with a root mean square of 4.62. On their own k-mesh, these sums have 0.39 states per eV and atom at the Fermi level.", "The resistivity times λ is 14.9 × 10⁻¹⁶ Ω m² at 4° from a, 18.3 along b and 18.6 at 4° from the normal to the ab plane, with a harmonic mean of 17.1."]}, "run_times": {"this_property": ["r²SCAN single point with band energies, 10 runs (13 atoms, 192 k-points): from 13 s (bands at 93 k-points) to 69 s (bands at 2,183 k-points) on 16 vCPUs (AMD EPYC), summing to 5.2 min.", "BoltzTraP2, band interpolation and Boltzmann transport, 4 runs (13 atoms): from 5 s (6 bands, 93 irreducible k-points) to 12 s (6 bands, 1,525 irreducible k-points) on 4 vCPUs (AMD EPYC), summing to 31 s.", "BoltzTraP2, band interpolation and Boltzmann transport (13 atoms, 7 bands, 4,365 irreducible k-points): 47 s on 32 vCPUs (Intel Xeon).", "Together these used 1.8 vCPU-hours."]}}